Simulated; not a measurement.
{"step": "SiCl2CH3* → CH3* + SiCl2*", "face": "C54-TiSi₂(111)", "about": "Part of a network of reactions for the thermal atomic layer deposition of TiSi2 on itself. The slab was cut from the crystal at rev-vdW-DF2's lattice (a = 4.805, b = 8.267, c = 8.541 Å), and is 6.9 Å thick, with its lowest 42% of atoms held and Si outermost. In rev-vdW-DF2 it had the lowest surface energy of 26 endings of 9 low-index faces that aren't polar, each in its smallest cell, at chemical potentials midway between those of the film's equilibria with its two neighbouring solids. In rev-vdW-DF2's tests of this slab with Cl, CO and an adatom, a finer k-mesh than the energies' moved an energy of adsorption by up to 0.01 eV (1.1%), a wider cell (where the site was the same) by 0.006 eV (0.5%), and more held layers by 0.04 eV (3.5%), where the percentages are of those energies' mean size. The film is taken to be this form of the crystal, though it may grow in another, or be amorphous.", "method": "Plane-wave PAW DFT in our DFT code. rev-vdW-DF2 made the structures and vibrations, from starts that learned potentials proposed, and r²SCAN+rVV10, optB88-vdW and RPBE are single points on those structures. optB88-vdW is close kin to rev-vdW-DF2, so their agreement shows little, and RPBE has no dispersion, so it binds large fragments too weakly. A star marks what is adsorbed. Each fragment is alone in its cell on a clean face, where a film that grows is crowded and rough. Energies are electronic, with no zero-point energy unless they say so. The slab is Ti24Si48, with its lowest 30 atoms held, in a cell of 1.36 nm² by 25 Å, with a dipole correction. Its k-mesh is 2×2 shifted for structures and 3×3 for energies, which are extrapolated from a Gaussian smearing of 0.2 eV. Each energy had a search for lower electronic states. rev-vdW-DF2's also tested for a magnet, and the other methods have spin only where it found one. Wavenumbers are with the slab held still, so by the reduced mass the stretch of a bond to one of its atoms is too low, by up to about half where that atom is much the lighter. Reactants and products are each at their lowest found, and apart, from runs that aren't among those timed here. Atoms count as bonded within 1.22 times the sum of their covalent radii plus 0.1 Å, and hollows of different stacking aren't told apart.", "search": "The learned potential PET-MAD began 18 scans and 40 guesses with the bonds half made, and refined the lowest, which it also tried at 24 other places. Another learned potential climbed from 32 copies of the lowest tops. DFT tried 3 of the lowest paths, and a lower one may exist. Moves between sites and conformers are taken to be faster than the step. One calculator jumped between all these structures, which is the likely cause of any warning on its trajectory's energy.", "known_errors": ["Against 15 barriers of small molecules on Ru, Rh, Ir and NiAl, derived from measurements (three are those of functionals that match molecular beams, one of them RPBE), the mean absolute error was 0.41 eV (46% of the mean size) in rev-vdW-DF2, 0.50 (55%) in r²SCAN+rVV10, 0.35 (39%) in optB88-vdW and 0.16 (18%) in RPBE. On average rev-vdW-DF2 put the 7 from the gas 0.56 eV (77%) too low, the 5 splittings on the surface 0.29 eV (31%) too low and the 3 recombinations 0.28 eV (22%) too high. In rev-vdW-DF2, 29 differences between them of over 0.2 eV (0.87 on average) were 58% off, and 86% had the right sign. So rev-vdW-DF2 missed our pass mark (0.2 eV and 25%, with differences under 50% off and 85% right in sign). RPBE met it. Trends between faces are barely tested. No measured case had a halogen, a precursor or a large ligand, or was on Mo or a silicide.", "A random 162 steps were searched again on PET-MAD alone, about three times as hard and from another seed. In rev-vdW-DF2 its top was over 0.1 eV lower (about 14% of a typical barrier) in 24, and that much higher in 11. Only 10 of the lower ones were converged saddles that lead to the products, and those were at most 0.5 eV lower.", "As a test of the program alone, VASP made r²SCAN+rVV10 single points on the same structures for 1099 steps of smaller fragments without spin. Its barriers differed from our DFT code's by a mean 0.004 eV (0.6% of their mean size), and by at most 0.03."], "outcome": "The top is a saddle that was converged on DFT's forces, with a negative curvature along its mode. DFT relaxations from its two sides gave the structures before and after it. Those could stop at 0.05 eV/Å, so either may be a shelf and no true minimum.", "top_above_the_reactants_eV": {"rev-vdW-DF2": 0.86, "r²SCAN+rVV10": 0.88, "optB88-vdW": 0.92, "RPBE": 0.8, "range": "0.12 eV, 14% of their mean size (0.06 eV without RPBE)"}, "reaction_energy_eV": {"rev-vdW-DF2": 0.32, "r²SCAN+rVV10": 0.3, "optB88-vdW": 0.4, "RPBE": 0.32, "range": "0.10 eV, 30% of their mean size (0.10 eV without RPBE)", "signs": "agree"}, "rates": {"about": "By transition-state theory, at kT/h over the highest in free energy of the top and the two sides, with no tunnelling, diffusion or count of equivalent paths. Where two fragments meet, a constant is per site, and is to be multiplied by both coverages. The adsorbate's atoms vibrate harmonically on a rigid slab, with imaginary modes and those under 50 cm⁻¹ raised to that, which understates the entropy of what is loosely bound.", "°C": [200, 300, 400], "forward": {"rev-vdW-DF2_zero_point_change_to_the_top_eV": -0.03, "rev-vdW-DF2_prefactor_over_the_top_at_300_°C_per_s": "2.5e+12", "log10_rate_constant_per_s": {"rev-vdW-DF2": [3.6, 5.1, 6.2], "r²SCAN+rVV10": [3.4, 5.0, 6.1], "optB88-vdW": [2.9, 4.6, 5.8], "RPBE": [4.3, 5.7, 6.7], "range": [1.4, 1.1, 0.9], "range_without_RPBE": [0.7, 0.5, 0.4]}}, "backward": {"rev-vdW-DF2_zero_point_change_to_the_top_eV": -0.01, "rev-vdW-DF2_prefactor_over_the_top_at_300_°C_per_s": "3.1e+12", "log10_rate_constant_per_s": {"rev-vdW-DF2": [6.8, 7.8, 8.5], "r²SCAN+rVV10": [6.4, 7.5, 8.3], "optB88-vdW": [6.9, 7.9, 8.6], "RPBE": [7.5, 8.4, 9.0], "range": [1.1, 0.9, 0.7], "range_without_RPBE": [0.5, 0.4, 0.3]}}}, "in_rev-vdW-DF2": {"apart": {"SiCl2CH3*": "Si to 1 Ti", "CH3*": "C to 1 Si", "SiCl2*": "Si to 2 Si and 1 Ti"}, "along_the_path": {"before": {"eV_against_the_top_on_the_structures_mesh": -0.79, "parting_C1–Si5_Å": 1.89, "bonded": "Si to 1 Ti"}, "top": {"eV_against_the_top_on_the_structures_mesh": 0.0, "parting_C1–Si5_Å": 2.27, "bonded": "C to 1 Si; Si to 1 Si and 1 Ti"}, "after": {"eV_against_the_top_on_the_structures_mesh": -0.55, "parting_C1–Si5_Å": 3.65, "bonded": "C to 1 Si; Si to 1 Si and 1 Ti"}}, "at_the_top": {"bonds_to_the_slab_Å": {"C1–Si(s)": [2.15], "Si5–Ti(s)": [2.5], "Si5–Si(s)": [2.56]}, "own_bonds_Å": {"C1–H2": 1.1, "C1–H3": 1.1, "C1–H4": 1.11, "C1–Si5": 2.27, "Si5–Cl6": 2.11, "Si5–Cl7": 2.11}, "bader_charge_e": -0.61, "bader_charges_e": {"C1": -0.69, "H2": 0.05, "H3": 0.04, "H4": 0.07, "Si5": 1.4, "Cl6": -0.74, "Cl7": -0.74}, "work_function_eV": {"clean": 4.68, "with_it": 4.78}, "d_band_centre_of_the_bonded_atoms_when_clean_eV": 1.13, "largest_move_of_a_slab_atom_Å": 0.32, "wavenumbers_cm-1": "211i 38 53 71 112 122 140 210 268 268 364 464 472 636 699 1207 1366 1382 2908 2968 3030", "structure_Å": "C1 0.00 0.00 2.24; H2 -0.23 1.02 2.59; H3 1.08 -0.13 2.08; H4 -0.24 -0.64 3.11; Si5 -1.51 -1.52 1.49; Cl6 -0.78 -3.12 2.66; Cl7 -3.02 -0.69 2.71; Si(s) -0.44 0.41 0.18; Ti(s) -1.77 -1.53 -1.00"}}, "run_times": ["a search for a fragment's poses with the learned potential PET-MAD (79 atoms): 400 s on 16 vCPUs (AMD EPYC).", "a search for a step's saddles with the learned potential PET-MAD (79 atoms): 801 s on 16 vCPUs (AMD EPYC).", "rev-vdW-DF2 search for a saddle and its ends in our DFT code, with the learned potential PET-MAD choosing the steps (79 atoms): 994 s on 16 vCPUs (AMD EPYC).", "rev-vdW-DF2 relaxation of a slab in our DFT code (72 atoms): 25 s on 16 vCPUs (AMD EPYC).", "rev-vdW-DF2 single point on a slab in our DFT code, with a search for lower electronic states, 3 runs (72 to 79 atoms): 14 to 321 s each on 16 vCPUs (AMD EPYC).", "r²SCAN+rVV10 single point on a slab in our DFT code, with a search for lower electronic states, 2 runs (72 to 79 atoms): 85 to 104 s each on 16 vCPUs (AMD EPYC).", "optB88-vdW single point on a slab in our DFT code, with a search for lower electronic states, 2 runs (72 to 79 atoms): 27 to 42 s each on 16 vCPUs (AMD EPYC).", "RPBE single point on a slab in our DFT code, with a search for lower electronic states, 2 runs (72 to 79 atoms): 19 to 44 s each on 16 vCPUs (AMD EPYC).", "searches for saddles and their ends with a learned potential, and not DFT (79 atoms): 12 s on one shared H100.", "rev-vdW-DF2 force constants of an adsorbate by finite differences in our DFT code, 2 runs (79 atoms): 394 to 462 s each on 16 vCPUs (AMD EPYC)."]}